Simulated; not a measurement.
{"formula": "LaYGeCl2", "space_group": "P3m1", "property": "Bader charges", "method": {"name": "r²SCAN+rVV10, with Bader's analysis of the density", "program": "our DFT code", "known_error": "In our tests on over 100 crystals, our DFT code's and VASP's mean charges of an element differed by 0.01 e in the median, and by about 0.3 e at most, in perchlorates, where our DFT code's match a calculation with all the electrons."}, "notes": ["A Bader charge is not an oxidation state: in a salt it's usually smaller, and in an alloy it also counts how the atoms share the space.", "Our own script averages the atoms' charges, and gives any maximum of the density on a bond between two like atoms of a non-metal or metalloid to those atoms."], "caution": "The crystal's structure or ground state is in some doubt; see the notes after the results.", "values": {"mean_charges_e": {"La": 1.7, "Y": 1.86, "Ge": -1.97, "Cl": -0.8}, "mean_basin_volumes_Å3": {"La": 22.8, "Y": 16.6, "Ge": 35.2, "Cl": 32.4}}, "structure": {"cell": {"a": 4.235, "c": 9.03}, "sites": [["La", "1a", 0, 0, 0], ["Y", "1b", "1/3", "2/3", 0.3674], ["Ge", "1c", "2/3", "1/3", 0.1917], ["Cl", "1a", 0, 0, 0.5276], ["Cl", "1b", "1/3", "2/3", 0.8193]], "relaxed_in": "r²SCAN+rVV10", "starting_structure": "a calculated one from the Open Quantum Materials Database"}, "ground_state": {"method": "r²SCAN+rVV10", "program": "our DFT code", "energy_above_hull_meV_per_atom": 49, "magnetic_order": "none"}, "notes_on_the_results": {"notes": ["The remaining notes are on the crystal's structure and ground state.", "In r²SCAN+rVV10, a gap as narrow as this crystal's is often half the real one, or less."]}, "run_times": {"this_property": ["Our DFT code, r²SCAN+rVV10 single point with Bader charges (5 atoms, 300 k-points): 8 s on 4 vCPUs (AMD EPYC)."]}}